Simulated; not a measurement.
{"formula": "LiIO3", "space_group": "P6_3", "property": "relaxed structure and ground state", "method": {"name": "BLYP", "program": "dft", "in_general": "The crystal is relaxed with density functional theory in a plane-wave PAW code, using BLYP, a GGA functional, with spin. DFT starts from a learned potential's guess (PET-MAD or PET-OMat) where that lies near the starting structure, and from the starting structure too where the guess goes far. A few collinear magnetic orders are tried wherever a moment survives, and the relaxation keeps the starting symmetry unless such an order lowers it. All this is at 0 K, for perfectly ordered crystals, without zero-point energy, spin–orbit coupling, a Hubbard U or long-range dispersion forces."}, "structure": {"cell": {"a": 5.622, "c": 5.454}, "sites": [["Li", "2a", 0, 0, 0], ["I", "2b", "1/3", "2/3", 0.0638], ["O", "6c", 0.095, 0.7559, 0.2168]], "relaxed_in": "BLYP", "starting_structure": "a measured one from the Crystallography Open Database", "before_relaxation": {"space_group": "P6_3", "cell": {"a": 5.478, "c": 5.17}, "sites": [["Li", "2a", 0, 0, 0], ["I", "2b", "1/3", "2/3", 0.089], ["O", "6c", 0.094, 0.7515, 0.2542]]}}, "values": {"volume_Å3_per_atom": 14.93, "density_g_per_cm3": 4.05, "formation_energy_eV_per_atom": -0.91, "band_gap_eV": 3.7, "least_direct_gap_eV": 3.82, "magnetic_order": "none"}, "measured": ["Measured at an unlisted temperature: a = 5.478 Å and c = 5.170 Å (Acta Crystallographica 21, 841, 1966; COD 2310421). The relaxed volume is 11.1% larger. In the measured cell, the relaxed fractional coordinates put every atom within 0.15 Å of its measured place."], "notes_on_the_results": {"notes": ["Relaxed LiIO₃: space group P6_3, 10 atoms in the primitive cell, 14.93 Å³ per atom, 4.05 g/cm³", "Neighbours: Li has 6 O (3 at 2.07 and 3 at 2.30 Å) [LiO₆ octahedron, uneven bonds, angles 80 to 95°]. I has 3 O at 1.85 Å [IO₃ trigonal pyramid]. O has 1 I at 1.85 Å and 2 Li at 2.07 and 2.30 Å. The shortest Li–Li distance is 2.73 Å.", "Formation energy: −0.910 eV per atom, from bcc Li (space group Im-3m), solid I₂ (space group Cmce) and O₂ molecules.", "Magnetism: no moments survive from a start with parallel spins.", "Band gap (BLYP): 3.70 eV, indirect, from a point near k = (0.24, 0.06, 0) to K. The least direct gap is 3.82 eV, at a point near k = (0.33, 0.33, 0.06). Here k is in the reciprocal axes of the conventional cell."]}, "run_times": {"this_calculation": ["BLYP single point, 2 runs (10 atoms): 5 s (7×7×7 k-mesh) and 10 s (5×5×5 k-mesh, spin-polarised) on 4 vCPUs (Intel Xeon).", "BLYP relaxation, 2 runs (10 atoms): 6 s (80 k-points, 2 steps) and 37 s (5×5×5 k-mesh, 13 steps) on 4 vCPUs (Intel Xeon).", "BLYP single point with band energies, 3 runs (10 atoms, 80 k-points): from 6 s (bands at 30 k-points) to 12 s (bands at 74 k-points) on 4 vCPUs (Intel Xeon), summing to 26 s.", "Together these used 5.6 vCPU-minutes."]}}